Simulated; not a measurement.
{"formula": "Na2NpTeO7", "space_group": "Ama2", "property": "altermagnetism and spin splitting", "method": {"name": "r²SCAN", "program": "dft", "known_error": "Its classing of a given order agreed with a second analysis for all 137 antiferromagnets in our tests, and r²SCAN overstated the largest splitting by 40% in the one metal that we set against photoemission (Yang et al., arXiv:2405.12575)."}, "notes": ["These values belong to the calculated collinear order, which may well not be the real one, and another order would have others.", "The remaining notes are on the crystal's structure and ground state.", "A partly filled 5f shell has several states in r²SCAN, and a calculation can end in one that is up to 0.1 eV per atom above the lowest, with another gap and another ranking of the magnetic orders.", "The moments on neptunium are the spins alone, without the orbital moment, which opposes the spin and is usually as large or larger. The real moments on neptunium, and their order, may be quite different, or they may vanish.", "r²SCAN puts the filled 5f levels of neptunium too high and the empty ones too low, so the real gap may be much wider than r²SCAN's, as it was by 1.5 to 2 eV in our tests of three dioxides.", "With spin–orbit coupling a gap in r²SCAN is usually too narrow, so it needn't be nearer the real one than the gap without.", "r²SCAN can choose the wrong magnetic order, or give one to a crystal that really has none."], "caution": "The crystal's structure or ground state is in some doubt; see the notes after the results.", "structure": {"cell": {"a": 7.505, "b": 10.394, "c": 7.507}, "sites": [["Na", "4a", 0, 0, 0], ["Na", "4b", 0.25, 0.23, 0.2677], ["Np", "4b", 0.25, 0.2397, 0.7554], ["Te", "4a", 0, 0, 0.5242], ["O", "4b", 0.25, 0.0533, 0.529], ["O", "4b", 0.25, 0.1512, 0.9673], ["O", "4b", 0.25, 0.3285, 0.5466], ["O", "8c", 0.0168, 0.3711, 0.2017], ["O", "8c", 0.0454, 0.3785, 0.84]], "relaxed_in": "r²SCAN", "starting_structure": "a guess, made by putting other elements into another crystal's structure, and relaxing or resizing it with learned potentials"}, "values": {"is_altermagnet": true, "largest_spin_moment_within_a_sphere_μB": 0.85, "wave_type": "d", "mean_splitting_in_the_top_1_eV_of_filled_states_eV": 0.029, "mean_splitting_in_the_bottom_1_eV_of_empty_states_eV": 0.01, "largest_splitting_in_those_filled_states_eV": 0.193, "is_clearly_below_other_sorts_of_order": false, "best_other_order_less_best_altermagnet_meV_per_magnetic_atom": null}, "ground_state": {"method": "r²SCAN", "program": "dft", "energy_above_hull_meV_per_atom": 0, "magnetic_order": "antiferromagnetic", "kind_of_order_is_decided_in_this_method": false}, "notes_on_the_results": {"notes": ["In the calculated order, spins are opposed in all of the Np–Np pairs at 5.31 Å and in all at 6.24 Å. The real crystal's pattern can be another.", "It is an altermagnet, of d-wave type. No translation or inversion takes one spin's atoms to the other's, but a twofold rotation does. So the two spins' bands are split, with a sign that changes across two surfaces through Γ. Of the orders that were searched, the best that isn't an altermagnet came out no higher than it. That compares the best order of each sort on the structure and k-points of the search's rougher runs, and so leaves out what each gains by relaxing. An order that alternates from cell to cell is no altermagnet. For each of the 5 distinct ways to double the cell, the one that is most like this order was also run, with no atom moved from this order's own relaxed structure. The lowest of those, which alternates across the (100) planes, lies within 0.5 meV per Np of it, which is too close to rank.", "The splittings leave out spin–orbit coupling, and are between each band and the same band of the other spin at its k-point. A mean splitting is over a mesh of 251 k-points that is skewed to keep off the planes where symmetry allows no splitting. The largest splitting found in the top 1 eV of the filled states is 0.19 eV, between −1.09 and −0.90 eV from the valence top, at the zone-boundary point k = (0.5, 0.5, 0.5). Bands are paired in order of energy, which understates a splitting where they cross. Here k is in the reciprocal axes of the conventional cell.", "The remaining notes are on the crystal's structure and ground state.", "The magnetic order is undecided, since the lowest states are too close to rank with confidence.", "The gap depends on the order: in r²SCAN and on the same k-points, another state, with a net moment of 1.0 μB per formula unit, has a gap that is 0.06 eV narrower."]}, "run_times": {"this_property": ["r²SCAN single point with band energies (22 atoms, 128 k-points, bands at 125 k-points, spin-polarised): 3.2 min on 16 vCPUs (Intel Xeon).", "r²SCAN single point, 6 runs (spin-polarised): from 53 s to 2.0 min (both of those: 44 atoms, 32 k-points) on 16 vCPUs, summing to 8.6 min.", "Together these used 3.2 vCPU-hours."]}}